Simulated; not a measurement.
{"formula": "YBi2TaO8", "space_group": "Cmmm", "property": "orbital make-up of the electronic states", "method": {"name": "r²SCAN, with Löwdin's projections of the states", "program": "our DFT code", "known_error": "In our tests on 61 crystals, our DFT code and VASP agreed within 0.05 eV on a centre and 1 point on a share nine times in ten, but another choice of orbitals often changes a share by 10 to 60% of itself, and typically moves a centre by 0.1 eV, or by 0.3 for an early metal's d and 0.7 for a metal's p."}, "notes": ["Our DFT code projects the states on free atoms' orbitals, made orthogonal by Löwdin's method, and our own script averages over energy, so counts and shares are approximate.", "A shell's centre is the mean energy of the middle 80% of its filled states, over all its element's atoms, and its marks are the means around their 10% and 90% points. Its count includes its share of the bonds, so a formally empty shell has one too.", "What a shell has below the lowest energy that is counted, as in the 2s bands of N, O and F, is left out, so its count can be short.", "Energies are from the Fermi level, and states are counted down to −12 eV, or −17 for Bi 6s. A shell may have gaps between its marks, so its centre is a mean and needn't be a level. Weight in a distant band can pull a mark far out, and the centre too.", "Densities of states are of both spins, and are converged to about 5%, except beside narrow peaks and in dips. Those at the Fermi level are averaged over about 0.1 eV, so beside a steep edge they take in its tail.", "The rest of the states lies in shells that aren't named, such as most elements' outer s, or in no orbital, as between the atoms. Most metals' empty p shells aren't projected on, so their neighbours' counts and shares take in part of that weight.", "The d shell of Y is wide enough to take in part of the neighbours' states, so its weight in the filled states and at the Fermi level can be too high.", "These states are calculated without spin–orbit coupling, which would split Bi 6p and Ta 5d."], "caution": "The crystal's structure or ground state is in some doubt; see the notes after the results.", "structure": {"cell": {"a": 7.059, "b": 7.091, "c": 6.827}, "sites": [["Y", "2a", 0, 0, 0], ["Bi", "4l", 0, 0.5, 0.2553], ["Ta", "2d", 0, 0, 0.5], ["O", "4i", 0, 0.3151, 0], ["O", "4j", 0, 0.285, 0.5], ["O", "8o", 0.1837, 0, 0.2787]], "relaxed_in": "r²SCAN", "starting_structure": "a calculated one from the Alexandria database"}, "values": {"filled_shells": {"Y 4d": {"electrons_per_atom": 1.1, "centre_eV": -3.85, "lower_mark_eV": -6.0, "upper_mark_eV": -2.4}, "Bi 6s": {"electrons_per_atom": 1.5, "centre_eV": -8.95, "lower_mark_eV": -10.7, "upper_mark_eV": -0.6}, "Bi 6p": {"electrons_per_atom": 1.1, "centre_eV": -5.18, "lower_mark_eV": -6.3, "upper_mark_eV": -3.3}, "Ta 5d": {"electrons_per_atom": 2.3, "centre_eV": -4.72, "lower_mark_eV": -6.2, "upper_mark_eV": -2.9}, "O 2p": {"electrons_per_atom": 4.9, "centre_eV": -3.48, "lower_mark_eV": -5.9, "upper_mark_eV": -2.0}}, "states_at_the_fermi_level_per_eV_per_atom": 0.23, "mean_states_per_eV_per_atom_in_ranges_from_the_fermi_level": {"−1.5 to 0 eV": 0.11, "−0.3 to 0 eV": 0.22, "0 to 0.3 eV": 0.16, "0 to 1.5 eV": 0.11}, "shares_at_the_fermi_level_percent": {"O 2p": 64, "Bi 6s": 25, "Ta 5d": 4, "Y 4d": 1, "Bi 6p": 1, "the rest": 5}, "states_at_the_fermi_level_per_eV_per_atom_of_its_element": {"Y 4d": 0.034, "Bi 6s": 0.35, "Bi 6p": 0.01, "Ta 5d": 0.1, "O 2p": 0.22}}, "ground_state": {"method": "r²SCAN", "program": "our DFT code", "energy_above_hull_meV_per_atom": 118, "magnetic_order": "none"}, "notes_on_the_results": {"notes": ["Within 1.5 eV of the Fermi level the density of states, per eV and atom and averaged over about 0.1 eV, is highest (0.34) at +0.55 eV. It stays above half of that from +0.23 to +0.68 eV. Within 1.5 eV of the Fermi level it is lowest (0.000) at the upper end of that range.", "The remaining notes are on the crystal's structure and ground state.", "By the formula's charges, its Bi has a partly filled s shell, so in the real crystal those ions may split into two valences and open a gap. In our tests BaBiO₃, SrBiO₃ and BiO₂ were metals with one Bi site, but had gaps in lower forms with two."]}, "run_times": {"this_property": ["Our DFT code, r²SCAN single point with density of states (12 atoms, 245 k-points, 1,690-point k-mesh for the density of states): 22 s on 16 vCPUs (AMD EPYC)."]}}